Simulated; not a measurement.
{"title": "Hydrogen abstraction by a radical, on hydroxylated rutile SnO₂(110), with 4.7 terminal OH and 4.7 bridging OH per nm²: first Sn(NMe₂)₄ binds at O–H and loses NMe₂ as HNMe₂; and in this step the radical O takes a hydrogen from the grafted group's NMe₂", "sort": "hydrogen abstraction by a radical", "process": "Steps of this sort occur in a plasma's half-cycle of atomic layer deposition. These molecules and this surface are one of many combinations that were calculated for comparison, and need not be a working process.", "equation": "O–Sn(NMe₂)₃* + O → O–Sn(NMe₂)₂(NMeCH₂)* + OH", "notation": "A star marks what is bound to the surface. The atoms before a grafted atom count the surface's hydrogens that its ligands have taken, and it may be bonded to more. NMe₂ is dimethylamido.", "surface": "hydroxylated rutile SnO₂(110), with 4.7 terminal OH and 4.7 bridging OH per nm², carrying the product of O–H* + Sn(NMe₂)₄ → O–Sn(NMe₂)₃* + HNMe₂. Its Sn atom is bonded to one O and one OH of the face's own", "molecules": ["Sn(NMe₂)₄, tetrakis(dimethylamido)tin (TDMASn)", "O, oxygen atom"], "series": [{"series": "on several surfaces: first Sn(NMe₂)₄ binds at X–H and loses NMe₂ as HNMe₂; and in this step the radical O takes a hydrogen from the grafted group's NMe₂", "what_changes": "the surface", "here": "hydroxylated rutile SnO₂(110), with 4.7 terminal OH and 4.7 bridging OH per nm²"}], "method": {"slab": "The slab was cut from the bulk crystal, with 4 trilayers, of which the lowest 2 are held. Water was split on it, at places that were sought with the learned potential PET-MAD and ranked in r²SCAN+rVV10. Its back has the same ending, which is held too. The cell has r²SCAN+rVV10's own lattice constants. Binding on this face changes with the number of layers. On the bare slab, split water is bound about 0.1 eV (6%) more weakly than with five or six. For this record DFT relaxed all but the 90 held atoms of the slab's 207 (Sn₄₉C₆H₄₁N₃O₁₀₈), in a periodic cell of 11.71 by 11.71 Å at 70° (1.29 nm²) that is 32.5 Å high.", "dft": "Plane-wave PAW DFT in our DFT code, with a cutoff of 540 eV (around which the plane waves fade out), the Γ point alone, Gaussian smearing of 0.01 eV and a dipole correction. Each gas is one molecule in a box, at the same cutoff. Structures were converged on r²SCAN+rVV10's own forces, to 0.03 eV/Å unless a doubt says otherwise, by our optimiser, in which a learned potential only chooses the next point. Each energy is then a single point with a search for lower electronic states, magnetic ones included. The values in HSE06-D3(BJ), rev-vdW-DF2 and RPBE are such single points on r²SCAN+rVV10's structures, and not those methods' own minima or saddles. RPBE has no dispersion term, so can put a state that dispersion binds, as it does a large adsorbed molecule, far too high.", "search": "The radical was set down by rule at the 2 most open sites, and the path was sought in DFT from there. A wider search, with a learned potential, gave no path that DFT followed without other bonds changing. Another path, or another reaction altogether, may exist.", "warnings": "The optimiser's points go through the program's interface for dynamics, which can warn of a trajectory's energy whenever the search jumps to an unrelated structure. A real change of electronic state at a given structure shows against its single point, and is then listed as a doubt."}, "known_errors": ["This sort of step hasn't been checked against measurements. Where 17 of our saddles' energies from the gas were set against experiments, mostly for small molecules on silicon and metals, r²SCAN+rVV10 was off by 0.38 eV on average (70% of their mean size), and too low in 16. On the same structures the error was 0.30 eV (55%) in rev-vdW-DF2, 0.28 eV (51%) in RPBE.", "On our structures, mostly of non-metals, VASP's single points repeated 133 of r²SCAN+rVV10's barriers to 0.008 eV on average (1% of their mean size), and 159 reaction energies to 0.012 eV (1%). A finer k-mesh moved such values by under 0.01 eV on average (under 1%), and by 0.17 eV at most.", "Energies are electronic ones, extrapolated to no smearing, with no zero-point, thermal or entropy terms and no spin–orbit coupling. They hold for this slab and coverage, and the slab's size wasn't varied for this case."], "doubts": ["Some of these results are doubtful; see the notes after them."], "reacting_bonds": {"where_the_product's_search_began": "from a CH₃ bonded to one N", "bonds_to_form": ["O208–H194"], "bonds_to_break": ["C190–H194"]}, "outcome": "No path for this step was found, so the barrier is unknown. One search ended thus: “The search hadn't ended after 211 DFT calculations.” The product is the lowest that a separate search with the potential found, relaxed by DFT.", "values": [{"quantity": "barrier", "definition": "No path was found.", "eV": null}, {"quantity": "reaction energy", "definition": "The energy of the products apart less that of the reactants apart. It's negative where the step releases energy.", "eV": null}], "notes": ["HSE06-D3(BJ)'s values are less sure, since the program warned of the surface after the step (gap may close)."], "states": {"about": "All of these are r²SCAN+rVV10's, unless a key names another method. An atom's number is its place in the cell, and a bonded neighbour is any atom within about 1.3 times the sum of the covalent radii, which at a saddle can be a mere contact. Stiff vibrations are the harmonic ones above 1300 cm⁻¹, of the atoms around the reacting bonds alone. Atoms' moments are Hirshfeld's. A slab's gap and edges are those of the whole thin slab at its k-points, surface states and underside included, so they aren't the material's own. Where a molecule has no bound empty level, its LUMO is a state of its box. The dipole is the whole cell's, and is positive where its positive end is on top.", "in_order": [{"state": "the surface before the step", "is": "a minimum", "lengths_Å": {"C190–H194": 1.09}, "stiff_vibrations_per_cm": [1442, 1464, 1501, 2928, 2961, 3049], "bonded_neighbours_Å": {"C190": "H194 1.09, H193 1.10, H195 1.10, N191 1.45", "H194": "C190 1.09"}, "bader_charges_e": {"C190": 0.4, "H194": -0.02}, "gap_eV": {"r²SCAN+rVV10": 0.05, "HSE06-D3(BJ)": 0.6}, "band_edges_from_the_vacuum_eV": {"HSE06-D3(BJ)": {"highest_filled": -5.28, "lowest_empty": -4.68}}, "dipole_e_Å": 0.39}, {"state": "the arriving gas", "is": "an atom of O", "bonded_neighbours_Å": {"O208": "none"}, "bader_charges_e": {"O208": 0.0}, "moments_muB": {"molecule": 2.0, "O208": 2.0}}, {"state": "the surface after the step", "is": "a minimum", "stiff_vibrations_per_cm": [1489, 1696, 3074, 3220], "bonded_neighbours_Å": {"C190": "H193 1.08, H195 1.09, N191 1.27"}, "bader_charges_e": {"C190": 0.78}, "moments_muB": {"cell": 0.98}, "gap_eV": {"r²SCAN+rVV10": 0.03, "HSE06-D3(BJ)": 0.17}, "band_edges_from_the_vacuum_eV": {"HSE06-D3(BJ)": {"highest_filled": -3.36, "lowest_empty": -3.19}}, "dipole_e_Å": 1.5}, {"state": "the leaving gas", "is": "a molecule of HO", "lengths_Å": {"O208–H194": 0.97}, "stiff_vibrations_per_cm": [3717], "bonded_neighbours_Å": {"H194": "O208 0.97", "O208": "H194 0.97"}, "bader_charges_e": {"H194": 0.56, "O208": -0.56}, "moments_muB": {"molecule": 1.0, "O208": 0.96}, "homo_lumo_gap_eV": {"r²SCAN+rVV10": 2.34, "HSE06-D3(BJ)": 4.1}}]}, "structures": {"about": "Positions in Å of the reacting groups and the atoms that hold them, with the vacuum along +z. The slab is periodic in its plane, so two bonded atoms may be printed a cell apart. The minima and saddles are r²SCAN+rVV10's.", "the surface before the step": "C190 4.15 11.97 24.04; N191 4.19 12.01 22.60; H193 3.26 12.50 24.41; H194 4.08 10.94 24.40; H195 5.02 12.43 24.51", "the surface after the step": "C190 4.07 13.25 21.96; N191 4.15 12.14 22.56; H193 4.24 13.31 20.89; H195 3.85 14.17 22.50"}, "notes_on_the_results": {"doubts": ["The prepared surface is metastable. In r²SCAN+rVV10 the step before also gave a product 0.53 eV lower, in which a further proton or ligand had moved."]}, "run_times": ["search for the lowest product with the learned potential PET-MAD and D3(BJ), 2 runs (208 to 217 atoms): 726 to 1,504 s each on 16 vCPUs (AMD EPYC, Intel Xeon).", "first guesses at the step's saddles with the learned potential PET-MAD and D3(BJ) (217 atoms): 1,012 s on 16 vCPUs (AMD EPYC).", "relaxations with a learned potential, and not DFT (207 atoms): 61 s on one shared H100.", "checks of the proposed structures with the learned potential PET-MAD and D3(BJ) (217 atoms): 78 s on 8 vCPUs (Intel Xeon).", "r²SCAN+rVV10 relaxation in our DFT code, with the learned potential PET-MAD choosing the steps, 10 runs (180 to 207 atoms): 51 to 698 s each on 16 vCPUs (AMD EPYC, Intel Xeon).", "r²SCAN+rVV10 single point in our DFT code, with a search for lower electronic states, 10 runs (180 to 207 atoms): 71 to 475 s each on 16 vCPUs (AMD EPYC, Intel Xeon).", "r²SCAN+rVV10 relaxation of a molecule in our DFT code, with the learned potential PET-MAD choosing the steps (37 atoms): 37 s on 16 vCPUs (AMD EPYC).", "r²SCAN+rVV10 single point of a molecule in our DFT code, with a search for lower electronic states (37 atoms): 30 s on 16 vCPUs (AMD EPYC).", "r²SCAN+rVV10 relaxation of a molecule in our DFT code, with the learned potential PET-MAD choosing the steps, 2 runs (1 to 2 atoms): 26 to 37 s each on 8 vCPUs (AMD EPYC).", "r²SCAN+rVV10 single point of a molecule in our DFT code, with a search for lower electronic states, 2 runs (1 to 2 atoms): 25 s each on 8 vCPUs (AMD EPYC, AMD EPYC 9755).", "r²SCAN+rVV10 search for saddles and their ends in our DFT code, with the learned potential PET-MAD choosing the steps (208 atoms): 54,281 s on 16 vCPUs (Intel Xeon).", "rev-vdW-DF2 single point of a molecule in our DFT code, with a search for lower electronic states, 2 runs (1 to 2 atoms): 19 to 21 s each on 8 vCPUs (AMD EPYC, AMD EPYC 9755).", "RPBE single point of a molecule in our DFT code, with a search for lower electronic states, 2 runs (1 to 2 atoms): 10 to 13 s each on 8 vCPUs (AMD EPYC, AMD EPYC 9755).", "HSE06-D3(BJ) single point of a molecule in our DFT code, with a search for lower electronic states, 2 runs (1 to 2 atoms): 10 s each on 8 vCPUs (AMD EPYC).", "rev-vdW-DF2 single point in our DFT code, with a search for lower electronic states, 2 runs (206 to 207 atoms): 248 to 312 s each on 16 vCPUs (AMD EPYC, AMD EPYC 9755).", "RPBE single point in our DFT code, with a search for lower electronic states, 2 runs (206 to 207 atoms): 69 to 145 s each on 16 vCPUs (AMD EPYC).", "HSE06-D3(BJ) single point in our DFT code, with a search for lower electronic states (207 atoms): 26 s on one H200.", "HSE06-D3(BJ) single point in our DFT code, with a search for lower electronic states (206 atoms): 21 s on one H100.", "r²SCAN+rVV10 force constants by finite differences in our DFT code, 2 runs (206 to 207 atoms): 671 to 719 s each on 16 vCPUs (AMD EPYC, AMD EPYC 9755).", "r²SCAN+rVV10 force constants by finite differences in our DFT code, 2 runs (1 to 2 atoms): 32 to 111 s each on 8 vCPUs (AMD EPYC, AMD EPYC 9755).", "search for the step's paths with the learned potential PET-MAD and D3(BJ) (208 atoms): 2,915 s on 16 vCPUs (Intel Xeon)."]}